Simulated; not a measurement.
{"formula": "Y6SnAs2Se3", "space_group": "C2/m", "property": "electric field gradients and quadrupole couplings", "method": {"name": "r²SCAN+rVV10", "program": "dft", "known_error": "In our tests on 74 crystals, 83 quadrupole couplings of various elements lay typically 10% from the measured ones, and within 25% four times in five, though small ones can be far off."}, "notes": ["The gradients are for atoms at rest. Vzz is the tensor's principal value of largest size. A coupling is the size of eQVzz/h, for the isotope's tabulated quadrupole moment Q (Stone, IAEA, INDC(NDS)-0833, 2021). A site's number counts its element's sites in the structure's order.", "Spin–orbit coupling is left out, which can move the gradients at and beside Sn. In our tests it moved some heavy elements' by next to nothing, and Bi's in Bi₂Se₃ by over half."], "caution": "Some of these results are doubtful; see the notes after them.", "structure": {"cell": {"a": 18.031, "b": 4.134, "c": 8.292, "beta": 103.2}, "sites": [["Y", "4i", 0.1684, 0, 0.0937], ["Y", "4i", 0.1703, 0, 0.5766], ["Y", "4i", 0.497, 0, 0.7441], ["Sn", "2a", 0, 0, 0], ["As", "4i", 0.3323, 0, 0.6645], ["Se", "2c", 0, 0, 0.5], ["Se", "4i", 0.3334, 0, 0.1681]], "relaxed_in": "r²SCAN+rVV10", "starting_structure": "a calculated one from the Alexandria database"}, "values": {"sites": {"Y1": {"Vzz_1e21_V_per_m2": -3.33, "asymmetry": 0.12}, "Y2": {"Vzz_1e21_V_per_m2": null}, "Y3": {"Vzz_1e21_V_per_m2": 2.92, "asymmetry": 0.3}, "Sn": {"Vzz_1e21_V_per_m2": null}, "As": {"Vzz_1e21_V_per_m2": 1.65, "asymmetry": 0.6, "Vzz_axis": "at 62° to its shortest bond (to Y)", "isotope": "75As", "quadrupole_coupling_size_MHz": 12.4, "highest_NQR_line_MHz": 6.56}, "Se1": {"Vzz_1e21_V_per_m2": -3.49, "asymmetry": 0.28}, "Se2": {"Vzz_1e21_V_per_m2": -2.64, "asymmetry": 0.18}}}, "ground_state": {"method": "r²SCAN+rVV10", "program": "dft", "energy_above_hull_meV_per_atom": 17, "magnetic_order": "none"}, "notes_on_the_results": {"notes": ["In 10²¹ V/m², Vzz comes out as +0.5 (asymmetry 0.12) at Y2 and −1.23 (asymmetry 0.67) at Sn. That isn't given as a value, since it changes much with the k-points.", "At As, a coarser mesh of k-points changes the gradient by 8%.", "By Löwdin's projections, As's p orbital along the axis of Vzz holds 1.36 electrons, and the two across it 1.35 each on average. These counts move charge from anions to cations, so they compare only between sites with like neighbours, and to about 0.03 electron. In our tests an imbalance of under 0.2 electron followed the gradient poorly.", "At Y1, Y3, Se1 and Se2, a coarser mesh of k-points may change the gradient by up to a quarter, or by 0.04 × 10²¹ V/m² where it is small."]}, "run_times": {"this_property": ["r²SCAN+rVV10 single point with electric field gradients, 2 runs (12 atoms): 19 s (288 k-points) and 38 s (648 k-points) on 16 vCPUs (AMD EPYC).", "r²SCAN+rVV10 single point (12 atoms, 288 k-points): 24 s on 16 vCPUs (AMD EPYC).", "Together these used 22 vCPU-minutes."]}}